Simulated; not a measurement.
{"formula": "RbFeSeS", "space_group": "C2/m", "property": "Bader charges", "method": {"name": "r²SCAN+rVV10, with Bader's analysis of the density", "program": "our DFT code", "known_error": "In our tests on over 100 crystals, our DFT code's and VASP's mean charges of an element differed by 0.01 e in the median, and by about 0.3 e at most, in perchlorates, where our DFT code's match a calculation with all the electrons."}, "notes": ["A Bader charge is not an oxidation state: in a salt it's usually smaller, and in an alloy it also counts how the atoms share the space.", "Our own script averages the atoms' charges, and gives any maximum of the density on a bond between two like atoms of a non-metal or metalloid to those atoms.", "The remaining notes are on the crystal's structure and ground state.", "Without a U, the gap in r²SCAN+rVV10 of a compound with moments on an open d shell can be several times too narrow.", "r²SCAN+rVV10 can choose the wrong magnetic order, or give one to a crystal that really has none."], "structure": {"cell": {"a": 13.086, "b": 5.508, "c": 7.052, "beta": 120.5}, "sites": [["Rb", "4i", 0.1793, 0, 0.6625], ["Fe", "4g", 0, 0.2444, 0], ["Se", "4i", 0.4831, 0, 0.7189], ["S", "4i", 0.157, 0, 0.127]], "relaxed_in": "r²SCAN+rVV10", "starting_structure": "a calculated one from the Open Quantum Materials Database"}, "values": {"mean_charges_e": {"Rb": 0.84, "Fe": 1.01, "Se": -0.85, "S": -0.99}, "mean_basin_volumes_Å3": {"Rb": 28.4, "Fe": 12.0, "Se": 36.6, "S": 32.4}}, "ground_state": {"method": "r²SCAN+rVV10", "program": "our DFT code", "energy_above_hull_meV_per_atom": 2, "magnetic_order": "antiferromagnetic"}, "notes_on_the_results": {"notes": ["The remaining notes are on the crystal's structure and ground state.", "The crystal's relaxation began in space group Immm with 8 atoms in the primitive cell, and didn't keep that symmetry."]}, "run_times": {"this_property": ["Our DFT code, r²SCAN+rVV10 single point with Bader charges (16 atoms, 98 k-points, spin-polarised): 42 s on 16 vCPUs (AMD EPYC)."]}}